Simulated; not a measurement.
{"formula": "C10H4Br2O3", "space_group": "P2_1/c", "property": "relaxed structure and formation energy", "method": {"name": "r²SCAN+rVV10", "program": "dft", "known_error": "On molecular and organic crystals with hydrogen in our tests, none with a Hubbard U, it put 14 formation energies 0.1 eV per atom below their measured enthalpies, and made volumes 5% too small, on average. Its competing phases and elements may have used any of our builds. Put on one zero, their energies agreed within 0.13 meV per atom in nine of ten, but about one magnetic run in fifty ended in another state."}, "notes": ["The hull is built from a list of measured and predicted phases of these elements, in the same method. Most of those were relaxed by a learned potential and then loosely by DFT, which in a few left the potential's cell as it was.", "The formation energy leaves out zero-point energy, which matters with so much hydrogen.", "The cohesive energy is relative to free atoms, and not to free molecules.", "An organic compound can lie far above the hull and still keep, since its bonds change only over high barriers.", "The groups are judged by their atoms' distances, and leave out bonds to metals.", "A label such as C1 counts that element's sites, in the structure's order.", "The formation energy is relative to graphite, H₂ molecules, O₂ molecules and solid Br₂.", "Our list of phases has no other structure of this formula, so none was compared.", "In a crystal of molecules, the gap in r²SCAN+rVV10 was typically 35 to 45% narrower than by G₀W₀ in our tests."], "structure": {"cell": {"a": 11.768, "b": 3.795, "c": 20.672, "beta": 95.65}, "sites": [["C", "4e", 0.1379, 0.2512, 0.0768], ["C", "4e", 0.1721, 0.2585, 0.1425], ["C", "4e", 0.1745, 0.0693, 0.9648], ["C", "4e", 0.21, 0.0958, 0.0351], ["C", "4e", 0.2241, 0.708, 0.3595], ["C", "4e", 0.2534, 0.6299, 0.4288], ["C", "4e", 0.2767, 0.1213, 0.1686], ["C", "4e", 0.3152, 0.5417, 0.5606], ["C", "4e", 0.349, 0.526, 0.6271], ["C", "4e", 0.3542, 0.746, 0.4588], ["H", "4e", 0.0568, 0.1407, 0.5568], ["H", "4e", 0.1483, 0.5681, 0.337], ["H", "4e", 0.3, 0.1241, 0.2206], ["H", "4e", 0.4169, 0.6132, 0.9336], ["O", "4e", 0.0861, 0.2029, 0.9395], ["O", "4e", 0.2775, 0.587, 0.8287], ["O", "4e", 0.3884, 0.6998, 0.5217], ["Br", "4e", 0.0744, 0.0431, 0.6999], ["Br", "4e", 0.4916, 0.7104, 0.66]], "relaxed_in": "r²SCAN+rVV10", "before_relaxation": {"source": "a measured one from the Crystallography Open Database", "space_group": "P2_1/c", "cell": {"a": 11.91, "b": 3.85, "c": 20.817, "beta": 95.69}, "sites": [["C", "4e", 0.1381, 0.2387, 0.0769], ["C", "4e", 0.1706, 0.2382, 0.1421], ["C", "4e", 0.1768, 0.0722, 0.9647], ["C", "4e", 0.2108, 0.0882, 0.0354], ["C", "4e", 0.2291, 0.6886, 0.3589], ["C", "4e", 0.2565, 0.6208, 0.429], ["C", "4e", 0.2731, 0.0989, 0.1682], ["C", "4e", 0.3136, 0.55, 0.5609], ["C", "4e", 0.3452, 0.543, 0.6272], ["C", "4e", 0.3546, 0.7359, 0.4587], ["H", "4e", 0.0682, 0.1619, 0.5602], ["H", "4e", 0.1668, 0.5704, 0.3368], ["H", "4e", 0.2932, 0.1016, 0.2135], ["H", "4e", 0.4046, 0.6492, 0.9329], ["O", "4e", 0.0907, 0.2059, 0.9397], ["O", "4e", 0.2826, 0.6122, 0.8287], ["O", "4e", 0.388, 0.7018, 0.5222], ["Br", "4e", 0.073, 0.0691, 0.6991], ["Br", "4e", 0.4854, 0.7298, 0.6604]]}}, "values": {"formation_energy_eV_per_atom": -0.162, "energy_above_hull_meV_per_atom": 310, "cohesive_energy_eV_per_atom": 5.32, "band_gap_eV": 2.63, "gap_is_direct": true, "least_direct_gap_eV": 2.63, "density_g_per_cm3": 2.4, "volume_Å3_per_atom": 12.09, "magnetic_order": "none", "covalent_groups_of_non_metals_per_formula_unit": {"C10H4Br2O3": 1}, "dimensions_of_bonding": 0, "is_polar": false, "nearest_neighbours_Å": {"C–H": 1.08, "C–O": 1.22, "C–C": 1.36, "C–Br": 1.88}, "neighbours": {"C1 and C7": "1 H at 1.08 Å and 2 C at 1.38 to 1.40 Å (C–C–C 119°)", "C2 and C9": "2 C at 1.38 to 1.40 Å (120 to 122° apart) and 1 Br at 1.88 to 1.89 Å", "C3 and C8": "1 O at 1.23 to 1.37 Å and 2 C at 1.40 to 1.47 Å", "C4 and C6": "3 C at 1.36 to 1.47 Å", "C5 and C10": "1 H at 1.08 to 1.10 Å, 1 O at 1.22 to 1.33 Å and 1 C at 1.36 to 1.47 Å (O–C–C 124 to 125°)", "H1, H2, H3 and H4": "1 C at 1.08 to 1.10 Å", "O1 and O2": "1 C at 1.22 to 1.23 Å", "O3": "2 C at 1.33 and 1.37 Å (119° apart)", "Br1 and Br2": "1 C at 1.88 to 1.89 Å"}, "lowest_mixture_of_other_formulas": [{"formula": "C", "share_of_atoms": 0.482}, {"formula": "(H3O)Br", "space_group": "R3m", "share_of_atoms": 0.351, "formation_energy_eV_per_atom": -0.827, "structure_is_from": "the Materials Project"}, {"formula": "CO2", "space_group": "Pa-3", "share_of_atoms": 0.132, "formation_energy_eV_per_atom": -1.384, "structure_is_from": "the Materials Project"}, {"formula": "Br2", "share_of_atoms": 0.035}], "energy_above_that_mixture_meV_per_atom": 310}, "measured": ["Measured at 100 K: a = 11.910 Å, b = 3.850 Å, c = 20.817 Å and β = 95.69° (Ishikawa, Acta Crystallographica E, 2014; COD 2239224). The relaxed volume is 3.3% smaller. In the measured cell, the relaxed fractional coordinates put every atom but H within 0.12 Å of its measured place, and every H within 0.23 Å. A measured place of H is often rough, above all where it was found with X-rays, which hardly see H and put it too near the atom that it is bonded to."], "notes_on_the_results": {"notes": ["DFT reaches this structure both by itself and after a learned potential has taken the relaxation's first steps. No distortion of lower symmetry was looked for, except any that an order of spins or orbitals brings, so the crystal may be unstable against one.", "The strongest bonds, judged by their lengths, form separate C₁₀H₄O₃Br₂ groups, and the shortest contact between those is H–O at 2.37 Å. Between atoms other than H it is O–Br at 3.06 Å.", "No moments survive from a start with parallel spins.", "The band gap is direct, at the zone-boundary point k = (0.5, 0, 0). Here k is in the reciprocal axes of the conventional cell."]}, "run_times": {"relaxation_and_ground_state": ["The learned potential PET-MAD, first guess at the structure, which DFT may not use (76 atoms): 44 s on 4 vCPUs (AMD EPYC).", "r²SCAN+rVV10 single point, 2 runs (76 atoms, 10 k-points, spin-polarised): 20 to 22 s each on 16 vCPUs (Intel Xeon).", "r²SCAN+rVV10 relaxation, 4 runs (76 atoms): from 12 s (10 k-points, 2 steps) to 34 s (8 k-points, 10 steps) on 16 vCPUs, summing to 97 s.", "r²SCAN+rVV10 single point with band energies, 2 runs (76 atoms, 10 k-points): 25 s (bands at 18 k-points) and 65 s (bands at 38 k-points) on 16 vCPUs (Intel Xeon).", "Together these used 64 vCPU-minutes."]}}